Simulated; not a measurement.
{"formula": "SrNi2Ge", "space_group": "Pmmn", "property": "relaxed structure and formation energy", "method": {"name": "r²SCAN", "program": "dft", "known_error": "On alloys and other crystals with few anions or none in our tests, it missed measured formation enthalpies by 0.05 eV per atom and volumes by 1.5% on average. Its competing phases and elements may have used any of our builds. Put on one zero, their energies agreed within 0.13 meV per atom in nine of ten, but about one magnetic run in fifty ended in another state."}, "notes": ["A learned potential took the relaxation's first steps, and DFT finished it. No distortion of lower symmetry was looked for, except any that an order of spins or orbitals brings, so the crystal may be unstable against one.", "The hull is built from a list of measured and predicted phases of these elements, in the same method. Most of those were relaxed by a learned potential and then loosely by DFT, which in a few left the potential's cell as it was.", "In our tests the cohesive energies of 22 transition metals missed by 0.4 eV per atom on average, and a compound carries its elements' errors in proportion.", "The states at the Fermi level are averaged over about 0.1 eV.", "The formation energy is relative to fcc Sr (ferromagnetic in r²SCAN, unlike the real metal; the moments lower that metal by about 8 meV per Sr atom), ferromagnetic fcc Ni and diamond Ge."], "structure": {"origin_choice": 2, "cell": {"a": 4.086, "b": 6.614, "c": 5.645}, "sites": [["Sr", "2a", 0.25, 0.25, 0.1188], ["Ni", "4e", 0.25, 0.0645, 0.5996], ["Ge", "2b", 0.25, 0.75, 0.3925]], "relaxed_in": "r²SCAN", "before_relaxation": {"source": "a calculated one from the Alexandria database", "space_group": "Pmmn", "origin_choice": 2, "cell": {"a": 4.112, "b": 6.702, "c": 5.686}, "sites": [["Sr", "2a", 0.25, 0.25, 0.1195], ["Ni", "4e", 0.25, 0.0636, 0.6023], ["Ge", "2b", 0.25, 0.75, 0.3926]]}}, "values": {"formation_energy_eV_per_atom": -0.418, "energy_above_hull_meV_per_atom": 0, "cohesive_energy_eV_per_atom": 4.16, "band_gap_eV": 0.0, "states_at_fermi_level_per_eV_per_atom": 0.35, "unenhanced_sommerfeld_coefficient_mJ_per_K2_per_mol_of_atoms": 0.84, "density_g_per_cm3": 6.05, "volume_Å3_per_atom": 19.07, "magnetic_order": "none", "dimensions_of_bonding": 3, "is_polar": false, "nearest_neighbours_Å": {"Ni–Ge": 2.38, "Sr–Ni": 2.98}, "neighbours": {"Sr": "8 Ni (2 at 2.98, 2 at 3.18 and 4 at 3.32 Å) and 6 Ge (2 at 3.43, 2 at 3.54 and 2 at 3.65 Å)", "Ni": "3 Ge (2 at 2.38 and 1 at 2.39 Å), 3 Ni (1 at 2.45 and 2 at 2.48 Å) and 4 Sr (1 at 2.98, 1 at 3.18 and 2 at 3.32 Å)", "Ge": "6 Ni (4 at 2.38 and 2 at 2.39 Å) and 6 Sr (2 at 3.43, 2 at 3.54 and 2 at 3.65 Å)"}, "lowest_mixture_of_other_formulas": [{"formula": "SrNiGe", "space_group": "P2_13", "share_of_atoms": 0.75, "formation_energy_eV_per_atom": -0.554, "structure_is_by_analogy": true}, {"formula": "Ni", "share_of_atoms": 0.25}], "energy_above_that_mixture_meV_per_atom": -3}, "notes_on_the_results": {"notes": ["The SrNiGe in the mixture lies 3 meV per atom below a measured form, which is in space group Pnma (COD 4335169).", "Another structure of this formula, one from the Materials Project in space group P6_3/mmc, lies 4 meV per atom above the crystal, which counts as a tie, and has nearly the same volume.", "No lower state came from starting with parallel spins."]}, "run_times": {"relaxation_and_ground_state": ["The learned potential PET-OMat, first guess at the structure, which DFT may not use (8 atoms): 10 s on 4 vCPUs (AMD EPYC).", "r²SCAN single point, 5 runs (8 atoms): from 11 s (210 k-points, light settings) to 24 s (588 k-points) on 4 vCPUs (Intel Xeon), summing to 87 s.", "r²SCAN relaxation, 2 runs (8 atoms): 14 s (588 k-points, 4 steps) and 15 s (240 k-points, 5 steps) on 16 vCPUs (Intel Xeon).", "r²SCAN single point with band energies (8 atoms, 280 k-points, bands at 256 k-points): 15 s on 16 vCPUs (Intel Xeon).", "Together these used 18 vCPU-minutes."]}}